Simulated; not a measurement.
{"material": "amorphous Al₂Sn₂O₇ on monolayer WSe₂", "family": "amorphous insulators on monolayer channels", "design": {"channel": "WSe2", "host": "Sn", "guest": "Al", "share": 0.5, "nitrogen": 0}, "what": "one periodic stack of amorphous Al₂Sn₂O₇ and monolayer WSe₂, with two interfaces", "formula": "Al24Sn24W12H8O88Se24", "method": "A stack is periodic, with one perfect trigonal prismatic sheet of 12 formula units between the two faces of a film of the insulator. The film was melted and quenched alone by the learned potential PET-MAD, with every mass set to 25 u, and four hydrogens on each face, which extra anions balance (two H₂O in an oxide). Restraints kept it within 21 Å, the anions apart, and each hydrogen on an anion near its face. That potential, with D3's dispersion, laid the sheet on the film and set the stack's height. Then r²SCAN+rVV10 relaxed its atoms for up to about eight steps at Γ, and r²SCAN at one other k-point lined up the sheet and the film's middle by the potentials at their atoms. The insulator's edges are medians over 6 cells of the glass alone, which PET-MAD quenched and r²SCAN relaxed. They are from PBE0 with 1/ε∞ of exact exchange, in one snapshot of PET-MAD's zero-point and 300 K vibrations. The sheet is cut from the 2H crystal, as r²SCAN+rVV10 relaxes that. Its edges are the free sheet's in HSE06, each moved as spin–orbit coupling moves r²SCAN's. The code is our DFT code, but for the crystal, the spin–orbit shifts and the glass's ε∞, which are VASP's.", "check_against_measurements": {"summary": "This method failed its check, against 20 barriers for holes by photoemission on MoS₂ and WS₂ of one or more layers. A change of insulator was 1.31 eV off (root mean square), where 0.5 was allowed and predicting no change gives 1.28. The values were 1.0 eV off, and the worst, one each of TiO₂ and ZnO, 2.5 eV. Three changes of channel on silica were 0.95 eV off, against 0.57. Six conduction edges by internal photoemission were from 0.4 eV too low to 1.4 eV too high. These figures are from before hydrogen was tethered to the anions in the melt. The channel's gap, which the barrier for electrons subtracts, is unchecked, as are the density, the permittivity and the bonds.", "properties": {}}, "caveats": ["The barriers rest on the dipoles of the film's faces, which the potential and the assumed amount of hydrogen set, and the standard errors leave that out. The potential feels no long-range field, and nothing keeps a film unpolarised. So a stack's barriers are for the film's middle, between faces whose own can differ by 2 eV. An insulator that is grown on a sheet may meet it quite differently, and its screening of the sheet's gap isn't included.", "A stack has a gap if r²SCAN gives it over 0.3 eV at its one k-point. The others are averaged in, and the mean is unsound if they are the majority.", "By our own rule, a cell is partly crystallised if its cations' strongest Bragg peak is over half a perfect crystal's. Glassy ones have 0.15 to 0.4 of it, and some lie between.", "The hybrid's gaps of these glasses can miss those of real films by about 2 eV either way. Silica's is 9.9 eV against a measured 8.9 (Afanas'ev and Stesmans, 2000).", "The quick quench leaves defects in some films, such as molecules of water, or silicon with under four anions."], "this_stack": {"electron_barrier_ev": -1.428, "hole_barrier_ev": 4.003, "r2scan_gap_at_one_k_point_ev": 0.597}, "mean_of_all_stacks": {"electron_barrier_ev": -1.092, "hole_barrier_ev": 3.667, "percent_with_a_gap": 81.25}, "partly_crystallised": false, "strongest_bragg_peak_of_the_cations": 0.224, "closest_pair_across_without_hydrogen": {"atoms": "Se–O", "angstrom": 2.93}, "hydrogens_on_no_anion": 0, "quench_ps": 15.6, "structure_from_learned_potential": {"lattice_angstrom": [[11.424, 0.0, 0.0], [-5.712, 9.894, 0.0], [0.0, 0.0, 24.964]], "sites_fractional": [["W", 0.1719, 0.708, 0.0717], ["Se", 0.8398, 0.3776, 0.0064], ["Se", 0.8383, 0.3754, 0.1391], ["W", 0.3382, 0.0424, 0.0709], ["Se", 0.0052, 0.7075, 0.0054], ["Se", 0.0066, 0.7097, 0.1381], ["W", 0.1729, 0.2089, 0.0717], ["Se", 0.8394, 0.8751, 0.0042], ["Se", 0.8384, 0.8758, 0.1371], ["W", 0.3387, 0.5413, 0.0715], ["Se", 0.0069, 0.2109, 0.0057], ["Se", 0.0051, 0.2076, 0.1383], ["W", 0.5047, 0.8745, 0.071], ["Se", 0.1715, 0.5414, 0.0053], ["Se", 0.1733, 0.5427, 0.1388], ["W", 0.5051, 0.3753, 0.0714], ["Se", 0.1712, 0.042, 0.0046], ["Se", 0.1717, 0.041, 0.1381], ["W", 0.6722, 0.7083, 0.0709], ["Se", 0.3388, 0.3751, 0.0047], ["Se", 0.3391, 0.3752, 0.1384], ["W", 0.8394, 0.0421, 0.0708], ["Se", 0.505, 0.7077, 0.0044], ["Se", 0.5058, 0.7086, 0.1373], ["W", 0.6727, 0.2096, 0.0716], ["Se", 0.3378, 0.8745, 0.0048], ["Se", 0.3382, 0.8762, 0.1369], ["W", 0.8391, 0.5427, 0.0724], ["Se", 0.5066, 0.2093, 0.0047], ["Se", 0.5049, 0.2083, 0.1379], ["W", 0.0052, 0.8749, 0.0712], ["Se", 0.6735, 0.5418, 0.0047], ["Se", 0.671, 0.5419, 0.1379], ["W", 0.0059, 0.3763, 0.0725], ["Se", 0.6722, 0.0421, 0.0048], ["Se", 0.6723, 0.0416, 0.1372], ["O", 0.4822, 0.1292, 0.5352], ["O", 0.6988, 0.0269, 0.3047], ["O", 0.9274, 0.2895, 0.8066], ["O", 0.2895, 0.891, 0.5978], ["Al", 0.9178, 0.6503, 0.8382], ["O", 0.8202, 0.3554, 0.6244], ["O", 0.7448, 0.0917, 0.6179], ["Sn", 0.696, 0.057, 0.6975], ["O", 0.8849, 0.7794, 0.6604], ["O", 0.3104, 0.117, 0.7868], ["Al", 0.8135, 0.9736, 0.3247], ["O", 0.8005, 0.9283, 0.3947], ["O", 0.0441, 0.1087, 0.5287], ["Al", 0.1571, 0.1889, 0.5855], ["O", 0.0638, 0.526, 0.77], ["Sn", 0.8959, 0.4509, 0.5459], ["O", 0.3111, 0.9897, 0.4179], ["O", 0.1156, 0.1801, 0.8127], ["O", 0.5301, 0.5221, 0.3894], ["O", 0.9079, 0.7292, 0.8954], ["Al", 0.1338, 0.6893, 0.7433], ["O", 0.1559, 0.935, 0.5162], ["O", 0.3138, 0.2611, 0.35], ["Sn", 0.6998, 0.6253, 0.279], ["O", 0.0041, 0.6775, 0.299], ["Sn", 0.1123, 0.2305, 0.3571], ["Sn", 0.1884, 0.5212, 0.5902], ["O", 0.2971, 0.2425, 0.6846], ["O", 0.7646, 0.3048, 0.4915], ["Al", 0.8215, 0.3378, 0.8437], ["Al", 0.9207, 0.9556, 0.6438], ["Sn", 0.0422, 0.7659, 0.6176], ["Sn", 0.5084, 0.1852, 0.7748], ["Al", 0.617, 0.0921, 0.3428], ["O", 0.5071, 0.2256, 0.4276], ["Al", 0.108, 0.5523, 0.8427], ["O", 0.2326, 0.7244, 0.8605], ["O", 0.9411, 0.5105, 0.861], ["Al", 0.3023, 0.0203, 0.5571], ["O", 0.0115, 0.3574, 0.5615], ["Al", 0.3607, 0.8548, 0.4103], ["Al", 0.7196, 0.6506, 0.6698], ["O", 0.4929, 0.3665, 0.7709], ["O", 0.8027, 0.9499, 0.6932], ["O", 0.7891, 0.6478, 0.3496], ["Sn", 0.2474, 0.9291, 0.8318], ["O", 0.9538, 0.0766, 0.8947], ["O", 0.3573, 0.6978, 0.4299], ["O", 0.4092, 0.9655, 0.7808], ["O", 0.3192, 0.6625, 0.6402], ["Sn", 0.3774, 0.1278, 0.3537], ["O", 0.6187, 0.2028, 0.7054], ["Sn", 0.8681, 0.3438, 0.4188], ["O", 0.979, 0.0876, 0.3112], ["O", 0.1998, 0.7435, 0.3789], ["O", 0.0165, 0.8265, 0.3912], ["Sn", 0.0262, 0.2567, 0.8665], ["Al", 0.65, 0.5208, 0.7601], ["O", 0.0742, 0.966, 0.6086], ["O", 0.1041, 0.4401, 0.6691], ["Al", 0.8765, 0.538, 0.3341], ["Al", 0.7509, 0.8563, 0.755], ["Al", 0.9774, 0.9222, 0.5443], ["Al", 0.2784, 0.5508, 0.7044], ["O", 0.8781, 0.9052, 0.7996], ["O", 0.9102, 0.7424, 0.5549], ["O", 0.7487, 0.05, 0.5031], ["O", 0.8273, 0.9143, 0.5807], ["O", 0.4209, 0.5323, 0.6987], ["Al", 0.7106, 0.9674, 0.5672], ["O", 0.6283, 0.7323, 0.5021], ["Al", 0.1179, 0.8101, 0.3369], ["O", 0.8821, 0.2276, 0.7096], ["O", 0.6748, 0.6823, 0.7355], ["Sn", 0.3876, 0.4726, 0.3335], ["O", 0.7581, 0.6084, 0.4614], ["Sn", 0.2755, 0.2716, 0.761], ["O", 0.2272, 0.9748, 0.3156], ["O", 0.2009, 0.3597, 0.2894], ["Al", 0.451, 0.858, 0.7464], ["Al", 0.0238, 0.3613, 0.7461], ["Sn", 0.4621, 0.7451, 0.5009], ["O", 0.7638, 0.4302, 0.3894], ["O", 0.7457, 0.4801, 0.5638], ["O", 0.114, 0.7418, 0.6833], ["O", 0.0174, 0.4933, 0.4643], ["O", 0.3799, 0.6419, 0.3226], ["O", 0.6247, 0.9142, 0.7622], ["O", 0.8482, 0.258, 0.9023], ["O", 0.3031, 0.6996, 0.7439], ["O", 0.3922, 0.0181, 0.8868], ["O", 0.4644, 0.8579, 0.2342], ["O", 0.4959, 0.9199, 0.6791], ["O", 0.7728, 0.5521, 0.804], ["O", 0.2614, 0.3768, 0.5944], ["Sn", 0.1343, 0.968, 0.4419], ["Sn", 0.5226, 0.819, 0.3022], ["O", 0.5079, 0.5049, 0.2692], ["O", 0.4777, 0.9267, 0.3567], ["O", 0.2894, 0.5998, 0.5253], ["O", 0.6563, 0.2511, 0.8245], ["O", 0.6051, 0.5978, 0.6138], ["Sn", 0.6051, 0.4286, 0.4299], ["Sn", 0.8174, 0.765, 0.4123], ["O", 0.6981, 0.4911, 0.6934], ["O", 0.0587, 0.6095, 0.5809], ["Al", 0.4012, 0.8359, 0.621], ["O", 0.529, 0.8627, 0.5714], ["O", 0.8529, 0.7261, 0.2307], ["Sn", 0.4201, 0.4126, 0.6437], ["O", 0.6943, 0.804, 0.2982], ["O", 0.5473, 0.1827, 0.3151], ["O", 0.9623, 0.2303, 0.4134], ["O", 0.3048, 0.1781, 0.5663], ["Sn", 0.5973, 0.1222, 0.4743], ["O", 0.9228, 0.8974, 0.4744], ["O", 0.0829, 0.7579, 0.7972], ["O", 0.531, 0.4204, 0.5075], ["O", 0.198, 0.4001, 0.7534], ["O", 0.1044, 0.1175, 0.4224], ["Al", 0.4833, 0.2831, 0.5512], ["O", 0.5293, 0.3215, 0.6196], ["O", 0.1555, 0.4476, 0.8756], ["O", 0.1176, 0.9622, 0.8697], ["O", 0.4726, 0.9224, 0.4692], ["Al", 0.0066, 0.0079, 0.8419], ["O", 0.2234, 0.4232, 0.3882], ["O", 0.9878, 0.4648, 0.3573], ["O", 0.7008, 0.1529, 0.404], ["Sn", 0.698, 0.6176, 0.5396], ["Sn", 0.9345, 0.2625, 0.6322], ["Sn", 0.1655, 0.5603, 0.4044], ["O", 0.0233, 0.1468, 0.6346], ["Sn", 0.9183, 0.0762, 0.463], ["Al", 0.677, 0.3472, 0.6566], ["O", 0.7497, 0.4627, 0.2806], ["H", 0.2048, 0.3086, 0.2593], ["H", 0.6727, 0.3741, 0.2889], ["H", 0.9242, 0.7158, 0.2497], ["H", 0.5123, 0.9545, 0.2293], ["H", 0.9874, 0.8182, 0.8992], ["H", 0.3006, 0.7346, 0.886], ["H", 0.3604, 0.0613, 0.9113], ["H", 0.7833, 0.1638, 0.9078]]}, "structure_after_r2scan": {"lattice_angstrom": [[11.424, 0.0, 0.0], [-5.712, 9.894, 0.0], [0.0, 0.0, 24.964]], "sites_fractional": [["W", 0.1874, 0.7456, 0.072], ["Se", 0.854, 0.4151, 0.0058], ["Se", 0.8538, 0.4123, 0.1396], ["W", 0.3534, 0.0797, 0.0711], ["Se", 0.0205, 0.7449, 0.0056], ["Se", 0.022, 0.7465, 0.1389], ["W", 0.1882, 0.2457, 0.0717], ["Se", 0.8536, 0.9109, 0.0045], ["Se", 0.8537, 0.9125, 0.1388], ["W", 0.3532, 0.5782, 0.0717], ["Se", 0.0222, 0.2473, 0.0056], ["Se", 0.0206, 0.2454, 0.1384], ["W", 0.519, 0.9108, 0.0718], ["Se", 0.1869, 0.5793, 0.0049], ["Se", 0.1876, 0.5794, 0.1392], ["W", 0.5194, 0.4117, 0.0716], ["Se", 0.1861, 0.0787, 0.0044], ["Se", 0.1873, 0.079, 0.1387], ["W", 0.6877, 0.7454, 0.0717], ["Se", 0.3537, 0.4122, 0.0045], ["Se", 0.3533, 0.4119, 0.1389], ["W", 0.8541, 0.0777, 0.0714], ["Se", 0.5202, 0.7447, 0.0048], ["Se", 0.5207, 0.7445, 0.1383], ["W", 0.6877, 0.2465, 0.072], ["Se", 0.3531, 0.9117, 0.0046], ["Se", 0.3529, 0.9138, 0.1377], ["W", 0.8536, 0.5795, 0.0729], ["Se", 0.5214, 0.2463, 0.0045], ["Se", 0.5199, 0.2453, 0.1386], ["W", 0.0201, 0.9122, 0.0719], ["Se", 0.6878, 0.5787, 0.0049], ["Se", 0.6844, 0.5774, 0.1387], ["W", 0.0204, 0.4135, 0.0721], ["Se", 0.6856, 0.0774, 0.0059], ["Se", 0.6871, 0.0782, 0.1384], ["O", 0.481, 0.1184, 0.5346], ["O", 0.6975, 0.0199, 0.3037], ["O", 0.9257, 0.2726, 0.8133], ["O", 0.2856, 0.8778, 0.5967], ["Al", 0.9065, 0.6375, 0.8377], ["O", 0.812, 0.3439, 0.6283], ["O", 0.7422, 0.085, 0.6195], ["Sn", 0.6891, 0.0485, 0.6991], ["O", 0.8759, 0.7657, 0.6598], ["O", 0.2922, 0.09, 0.7748], ["Al", 0.8093, 0.9636, 0.3236], ["O", 0.7971, 0.9182, 0.3943], ["O", 0.0406, 0.0986, 0.5289], ["Al", 0.1536, 0.1752, 0.5867], ["O", 0.0567, 0.5095, 0.771], ["Sn", 0.8842, 0.4345, 0.5506], ["O", 0.3105, 0.9808, 0.4199], ["O", 0.1214, 0.1782, 0.817], ["O", 0.526, 0.5119, 0.3915], ["O", 0.8931, 0.7215, 0.892], ["Al", 0.1235, 0.6699, 0.7418], ["O", 0.1512, 0.9238, 0.5163], ["O", 0.3138, 0.2523, 0.3507], ["Sn", 0.7008, 0.6211, 0.2765], ["O", 0.0025, 0.6695, 0.299], ["Sn", 0.1125, 0.22, 0.3565], ["Sn", 0.1832, 0.5096, 0.5874], ["O", 0.2877, 0.2325, 0.6819], ["O", 0.7648, 0.3008, 0.4912], ["Al", 0.8208, 0.3262, 0.8477], ["Al", 0.9126, 0.9434, 0.644], ["Sn", 0.0353, 0.7544, 0.6163], ["Sn", 0.4944, 0.163, 0.7839], ["Al", 0.6179, 0.0855, 0.3423], ["O", 0.5081, 0.2167, 0.4279], ["Al", 0.1041, 0.5491, 0.8441], ["O", 0.2285, 0.7246, 0.8616], ["O", 0.9359, 0.5027, 0.8607], ["Al", 0.3004, 0.008, 0.556], ["O", 0.0004, 0.3436, 0.562], ["Al", 0.3603, 0.8472, 0.4103], ["Al", 0.7101, 0.6376, 0.671], ["O", 0.4781, 0.3489, 0.7757], ["O", 0.7951, 0.9392, 0.693], ["O", 0.7831, 0.6378, 0.3489], ["Sn", 0.2359, 0.9153, 0.8269], ["O", 0.957, 0.0698, 0.8977], ["O", 0.356, 0.6904, 0.4297], ["O", 0.3985, 0.9436, 0.7795], ["O", 0.3169, 0.6503, 0.6378], ["Sn", 0.3776, 0.1197, 0.355], ["O", 0.6093, 0.1854, 0.7091], ["Sn", 0.8722, 0.3391, 0.4183], ["O", 0.9771, 0.0761, 0.3122], ["O", 0.2009, 0.7369, 0.3775], ["O", 0.0124, 0.812, 0.3924], ["Sn", 0.0308, 0.2537, 0.8753], ["Al", 0.6341, 0.5059, 0.7618], ["O", 0.0672, 0.9544, 0.6088], ["O", 0.1035, 0.4325, 0.6639], ["Al", 0.8745, 0.5285, 0.3325], ["Al", 0.7468, 0.848, 0.7555], ["Al", 0.9721, 0.9132, 0.544], ["Al", 0.2702, 0.5344, 0.7019], ["O", 0.8801, 0.9079, 0.798], ["O", 0.9052, 0.7336, 0.5541], ["O", 0.7484, 0.0447, 0.5034], ["O", 0.8217, 0.9052, 0.5804], ["O", 0.4156, 0.5193, 0.6979], ["Al", 0.7087, 0.9632, 0.5679], ["O", 0.6245, 0.7194, 0.5001], ["Al", 0.1153, 0.8012, 0.3369], ["O", 0.8795, 0.2182, 0.7127], ["O", 0.6678, 0.6725, 0.7366], ["Sn", 0.3875, 0.4637, 0.3336], ["O", 0.7572, 0.599, 0.4617], ["Sn", 0.2673, 0.2549, 0.7593], ["O", 0.223, 0.9686, 0.3189], ["O", 0.2005, 0.351, 0.2896], ["Al", 0.4435, 0.8404, 0.7447], ["Al", 0.0159, 0.3411, 0.7537], ["Sn", 0.4615, 0.737, 0.4997], ["O", 0.7655, 0.4239, 0.3893], ["O", 0.7418, 0.4734, 0.5666], ["O", 0.1006, 0.7219, 0.682], ["O", 0.0272, 0.4855, 0.4605], ["O", 0.3776, 0.6331, 0.325], ["O", 0.6177, 0.902, 0.7623], ["O", 0.8522, 0.2585, 0.9079], ["O", 0.2939, 0.6823, 0.7416], ["O", 0.4081, 0.06, 0.8654], ["O", 0.4399, 0.8471, 0.238], ["O", 0.4919, 0.9058, 0.6781], ["O", 0.7609, 0.5426, 0.8041], ["O", 0.2571, 0.3642, 0.5921], ["Sn", 0.1312, 0.9562, 0.4417], ["Sn", 0.5162, 0.8107, 0.301], ["O", 0.5084, 0.4969, 0.2704], ["O", 0.4783, 0.9207, 0.3575], ["O", 0.2908, 0.5905, 0.5247], ["O", 0.662, 0.2462, 0.8224], ["O", 0.599, 0.5864, 0.6135], ["Sn", 0.6056, 0.4197, 0.4297], ["Sn", 0.8133, 0.7544, 0.4117], ["O", 0.6795, 0.4744, 0.695], ["O", 0.0523, 0.5985, 0.5787], ["Al", 0.3984, 0.8235, 0.6198], ["O", 0.5279, 0.8543, 0.5703], ["O", 0.8586, 0.7391, 0.2335], ["Sn", 0.4152, 0.4013, 0.6421], ["O", 0.6862, 0.794, 0.2981], ["O", 0.545, 0.1742, 0.3155], ["O", 0.961, 0.2201, 0.4128], ["O", 0.3012, 0.1645, 0.566], ["Sn", 0.5991, 0.115, 0.4738], ["O", 0.9182, 0.8877, 0.4741], ["O", 0.0726, 0.7396, 0.7954], ["O", 0.5308, 0.4086, 0.5077], ["O", 0.1888, 0.3826, 0.7498], ["O", 0.1025, 0.1063, 0.4221], ["Al", 0.4801, 0.2708, 0.5514], ["O", 0.524, 0.3071, 0.6201], ["O", 0.156, 0.4471, 0.8761], ["O", 0.1162, 0.9518, 0.8687], ["O", 0.4741, 0.9153, 0.4686], ["Al", 0.0061, 0.0029, 0.8433], ["O", 0.2223, 0.4122, 0.3878], ["O", 0.9856, 0.4539, 0.3542], ["O", 0.7026, 0.1479, 0.4037], ["Sn", 0.694, 0.6076, 0.5393], ["Sn", 0.9336, 0.2547, 0.6352], ["Sn", 0.1674, 0.5524, 0.4], ["O", 0.0174, 0.1348, 0.6349], ["Sn", 0.9167, 0.0671, 0.4623], ["Al", 0.6649, 0.3286, 0.6612], ["O", 0.7493, 0.4579, 0.2786], ["H", 0.2017, 0.3055, 0.2571], ["H", 0.6706, 0.3688, 0.2843], ["H", 0.929, 0.7235, 0.2498], ["H", 0.4951, 0.9406, 0.2274], ["H", 0.9758, 0.8024, 0.9015], ["H", 0.2934, 0.7349, 0.8886], ["H", 0.3863, 0.1036, 0.8938], ["H", 0.7871, 0.1695, 0.9208]]}, "definitions": "The barrier for holes is the channel's valence edge less the insulator's, and that for electrons is the insulator's conduction edge less the channel's. By our own rule, the glass's valence edge passes over one filled level for every 20 anions, which in oxides usually puts it 0.2 to 0.7 eV under the highest, and with nitrogen can put it further. Its conduction edge passes over up to as many empty levels that are spread over fewer than ten atoms.", "run_times": ["r²SCAN and HSE06 on the channel in our DFT code, 2 runs (3 to 12 atoms): 24 to 45 s each on 16 vCPUs (AMD EPYC, Intel Xeon).", "melt, quench and vibrations of the glass with PET-MAD, 6 runs (121 atoms): 2,527 to 3,013 s each on 4 vCPUs (AMD EPYC).", "r²SCAN relaxation of the glass in our DFT code, 6 runs (121 atoms): 102 to 208 s each on 16 vCPUs (AMD EPYC, Intel Xeon).", "levels of the glass in our DFT code, once with HSE06 and twice with dielectric-dependent PBE0, 6 runs (121 atoms): 276 to 430 s each on 16 vCPUs (AMD EPYC, Intel Xeon).", "melt and quench of the film with PET-MAD, 16 runs (144 atoms): 839 to 2,381 s each on 4 vCPUs (AMD EPYC, Intel Xeon).", "relaxation of the sheet on the film with PET-MAD and D3, 16 runs (180 atoms): 289 to 838 s each on 4 vCPUs (AMD EPYC, Intel Xeon).", "r²SCAN+rVV10 relaxation of the stack in our DFT code, 16 runs (180 atoms): 81 to 252 s each on 16 vCPUs (AMD EPYC, Intel Xeon)."]}